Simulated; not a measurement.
{"formula": "PbCrO4", "space_group": "Pnma", "property": "elastic stiffness", "method": {"name": "r²SCAN, from the stresses under small strains with the atoms relaxed, at 0 K", "program": "dft", "known_error": "In our tests of r²SCAN on semiconductors and insulators without moments, the bulk modulus was typically 6% from the measured one (167 crystals), and the shear modulus 4%, mostly too high (57)."}, "notes": ["The values leave out spin–orbit coupling.", "The remaining notes are on the crystal's structure and ground state.", "A real form can lie above another if it is made at high pressure or temperature. DFT can also misrank two forms, as r²SCAN puts rutile above anatase, and hcp Co above bcc.", "The gap in r²SCAN is typically 20 to 30% too narrow, by our tests."], "caution": "Some of these results are doubtful; see the notes after them.", "structure": {"cell": {"a": 8.34, "b": 5.705, "c": 7.412}, "sites": [["Pb", "4c", 0.2052, 0.25, 0.1951], ["Cr", "4c", 0.056, 0.25, 0.6766], ["O", "4c", 0.2002, 0.25, 0.5272], ["O", "4c", 0.3815, 0.25, 0.9206], ["O", "8d", 0.0721, 0.0089, 0.7997]], "relaxed_in": "r²SCAN", "starting_structure": "a measured one from the Crystallography Open Database"}, "values": {"bulk_modulus_GPa": null, "shear_modulus_GPa": null, "young_modulus_GPa": null, "poisson_ratio": null, "elastically_stable": null, "elastic_constants_GPa": null, "density_g_per_cm3": 6.09}, "measured": ["Measured: density 6.21 g/cm³ (orthorhombic)."], "ground_state": {"method": "r²SCAN", "program": "dft", "energy_above_hull_meV_per_atom": 21, "magnetic_order": "none"}, "notes_on_the_results": {"notes": ["A strain of about 1% moves atoms by up to 0.39 Å, and that cell ends about 6 meV per atom below the relaxed crystal. So the crystal is unstable, or only a small barrier keeps it from a lower structure, and there are no reliable elastic constants. Atoms of the site O3, counting that element's sites in the structure's order, move furthest, one of them roughly along a, under the strain ε₁ = −1%, ε₄ = −1.5% (x along a and y in the plane of a and b).", "A linear fit to the stresses all the same gives, in GPa, C₁₁ = 66.4, C₁₂ = 37.3, C₁₃ = 11.7, C₂₂ = 72.5, C₂₃ = −13.5, C₃₃ = 24.1, C₄₄ = −5.8, C₅₅ = 20.1, C₆₆ = 13.3 (atoms relaxed under strains of about 1%, x along a and y in the plane of a and b). By those the crystal would be mechanically unstable, but such a fit can't show that it is. These numbers may be far off, and don't count as results.", "That fit includes the lower structure's stress, so its numbers aren't this crystal's.", "The remaining notes are on the crystal's structure and ground state.", "The crystal lies 21 meV per atom above another structure of this formula, a measured one (COD 9015975) in space group P2_1/c."]}, "run_times": {"this_property": ["r²SCAN relaxation in a fixed cell for the elastic constants, 6 runs (24 atoms, 54 k-points): from 14 s (6 steps) to 42 s (8 steps) on 16 vCPUs, summing to 2.8 min."]}}